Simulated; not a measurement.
{"formula": "Ca5Co2Sc2O12", "space_group": "C2", "property": "refractive index and optical absorption", "method": {"name": "r²SCAN+U by independent particles, moved to HSE06's gap, without excitons, local fields, phonons or spin–orbit coupling", "program": "dft", "known_error": "We have no test on magnets, and in our tests on 54 other crystals with direct gaps over 1.2 eV, it missed the refractive index measured below the gap by 3% on average."}, "notes": ["In a magnet one shift for all transitions is crude, and those within an ion's own shell, which colour many such crystals, are missing.", "The onsets share the error of HSE06's gap. In our tests on 44 magnetic insulators of 3d metals, HSE06 missed the measured gap, mostly an edge of absorption, by 0.7 eV on average, and was usually too wide.", "The remaining notes are on the crystal's structure and ground state.", "In our tests on oxides, the gap in r²SCAN with a U missed measured ones by 0.5 eV on average, and was about as often too wide as too narrow.", "r²SCAN+U can choose the wrong magnetic order, or give one to a crystal that really has none."], "caution": "The crystal's structure or ground state is in some doubt; see the notes after the results.", "values": {"refractive_index_at_long_wavelengths": 2.11, "electronic_permittivity": 4.47, "refractive_index_at_589_nm": 2.22, "refractive_index_at_589_nm_by_polarisation": {"at 28° from c": 2.12, "along b": 2.19, "at 33° from a": 2.33}, "birefringence_at_long_wavelengths": 0.171, "birefringence_at_589_nm": 0.201, "abbe_number": 13, "onset_of_direct_absorption_at_1_per_μm_eV": 3.32, "onset_above_band_gap_eV": 0.24, "onset_of_direct_absorption_at_10_per_μm_eV": 3.64, "direct_absorption_at_589_nm_per_μm": 0, "efficiency_of_an_ideal_solar_cell_0.5_μm_thick_by_direct_absorption_percent": 2.2}, "structure": {"cell": {"a": 8.918, "b": 9.093, "c": 6.33, "beta": 94.89}, "sites": [["Ca", "2a", 0, 0, 0], ["Ca", "4c", 0.1827, 0.5441, 0.6266], ["Ca", "4c", 0.1896, 0.6835, 0.1394], ["Co", "4c", 0.25, 0.8627, 0.7543], ["Sc", "2a", 0, 0.362, 0], ["Sc", "2b", 0, 0.874, 0.5], ["O", "4c", 0.0646, 0.7667, 0.7968], ["O", "4c", 0.0712, 0.4726, 0.2812], ["O", "4c", 0.1334, 0.0262, 0.6765], ["O", "4c", 0.1393, 0.197, 0.1443], ["O", "4c", 0.2144, 0.8008, 0.4672], ["O", "4c", 0.2251, 0.428, 0.9559]], "relaxed_in": "r²SCAN+U (U = 2.3 eV on Co)", "starting_structure": "a calculated one from the Materials Project"}, "ground_state": {"method": "r²SCAN+U", "program": "dft", "energy_above_hull_meV_per_atom": 71, "magnetic_order": "antiferromagnetic", "kind_of_order_is_decided_in_this_method": false}, "notes_on_the_results": {"notes": ["Every transition is moved up by 1.29 eV, which makes the least direct gap 3.15 eV, as in HSE06. The band gap in HSE06 is 3.07 eV, and without phonons nothing is absorbed between the two.", "The transition across r²SCAN+U's least direct gap, at Γ, is forbidden or nearly so: its Kane energy 2|p|²/m is under 0.01 eV. The first transition at that point whose mean Kane energy is 1 eV or more lies 2.71 eV higher.", "The polarisations' onsets lie close together: their spread, from where one reaches 1 per μm to where all do, is 0.03 eV.", "Up to 10 eV, the mean ε₂, smoothed, has peaks of 4.3 at 4.0 eV, 3.6 at 5.0 eV and 4.1 at 7.3 eV.", "Sunlight (AM1.5G) offers 1.5 mA/cm² above the band gap of 3.07 eV, of which a film 500 nm thick on a mirror, with no reflection at its front, absorbs 0.9 by direct transitions. With only the radiative loss of a perfect absorber with that gap, a film's efficiency would be 2.2%.", "The remaining notes are on the crystal's structure and ground state.", "The magnetic order is undecided, since the lowest states are too close to rank with confidence.", "The gap depends on the order: in r²SCAN+U and on the same k-points, another state, with a net moment of 2.0 μB per formula unit, has a gap that is 0.09 eV narrower."]}, "run_times": {"this_property": ["HSE06 single point (21 atoms, 32 k-points, spin-polarised): 1.7 min on 16 vCPUs (AMD EPYC).", "r²SCAN+U single point with independent-particle optics, 2 runs (21 atoms, 150 k-points, spin-polarised): 4.2 min (1 k-point for the optics, 75 empty bands) and 34 min (103 empty bands) on 16 vCPUs (AMD EPYC).", "Together these used 10 vCPU-hours."]}}